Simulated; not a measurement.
{"series": "Ions by the loss of CO from M(allyl)(CO), in the gas", "what_changes": "the central atom, M", "about": "These values are gathered from the members' own records, and the series may have further members that aren't given here. A pair of members is compared in the methods that have both. The methods disagree on it if two put it in opposite orders, each by more than any stated margin, and it's otherwise too close to tell if one is within that margin. Signs are counted likewise. A percentage is null where the mean size is within the margin. Agreement between methods doesn't show that they're right.", "quantities": [{"quantity": "the threshold at 0 K of dissociative ionisation, in eV", "methods_and_checks": ["A threshold is the least energy that an electron has to bring for the parts at rest, with no barrier or resonance calculated, and a negative one means that the step gives out energy. Single points in PySCF, in a triple-zeta basis with diffuse functions (quadruple zeta for CCSD(T)), on ωB97X-D3(BJ) structures, with a shared spin–orbit shift and, unless the value is vertical, zero-point energy. A member may never have been made. Each ion has the lowest form that any start reached. Other isomers weren't searched for, and may lie lower. The check that follows covers only the members that are marked as within it. On 16 measured thresholds of dissociative ionisation (of halomethanes, three hydrides and three carbonyls), ωB97M-V is off by a mean of 0.25 eV (2.1%), which passes the limit of 3% that was set beforehand, as do its trends."], "members": [{"member": "e⁻ + Mo(allyl)(CO) → Mo(allyl)⁺ + CO + 2 e⁻", "note": "CCSD(T) is unsure, since its triples move it by 0.72 eV for this value. The quartet of Mo(allyl)(CO) lies too close to its doublet to be sure of its spin. Its own record has more doubts.", "ωB97M-V": 7.37, "PBE0-D3(BJ)": 7.74, "r²SCAN-D4": 7.93, "B2GP-PLYP-D3(BJ)": 7.86, "CCSD(T)": 7.68}, {"member": "e⁻ + Ru(allyl)(CO) → Ru(allyl)⁺ + CO + 2 e⁻", "ωB97M-V": 8.47, "PBE0-D3(BJ)": 8.82, "r²SCAN-D4": 9.07, "B2GP-PLYP-D3(BJ)": 8.94, "CCSD(T)": 8.71}, {"member": "e⁻ + Co(allyl)(CO) → Co(allyl)⁺ + CO + 2 e⁻", "note": "In ωB97M-V, Co(allyl)⁺ is a mixture of spins (⟨S²⟩ is 1.15, against 0.75 for a pure doublet), and no energy is corrected for that.", "ωB97M-V": 8.28, "PBE0-D3(BJ)": 8.62, "r²SCAN-D4": 9.01, "B2GP-PLYP-D3(BJ)": 8.8, "CCSD(T)": 8.57}, {"member": "e⁻ + Rh(allyl)(CO) → Rh(allyl)⁺ + CO + 2 e⁻", "ωB97M-V": 8.64, "PBE0-D3(BJ)": 8.98, "r²SCAN-D4": 9.27, "B2GP-PLYP-D3(BJ)": 9.24, "CCSD(T)": 8.97}, {"member": "e⁻ + Ir(allyl)(CO) → Ir(allyl)⁺ + CO + 2 e⁻", "ωB97M-V": 9.3, "PBE0-D3(BJ)": 9.71, "r²SCAN-D4": 9.94, "B2GP-PLYP-D3(BJ)": 9.81, "CCSD(T)": 9.57}], "agreement": {"margin": 0.05, "all methods": {"on_each_member's_sign": {"agree": 5, "disagree": 0}, "on_each_pair's_order": {"agree": 10, "disagree": 0}}, "PBE0-D3(BJ) against ωB97M-V": {"on_each_member's_sign": {"agree": 5, "disagree": 0}, "on_each_pair's_order": {"agree": 10, "disagree": 0}, "mean_difference": 0.362, "mean_absolute_difference_as_percent_of_the_mean_size": 4.3, "mean_absolute_difference_in_changes_between_members_as_percent_of_their_mean_size": 4.0}, "r²SCAN-D4 against ωB97M-V": {"on_each_member's_sign": {"agree": 5, "disagree": 0}, "on_each_pair's_order": {"agree": 10, "disagree": 0}, "mean_difference": 0.632, "mean_absolute_difference_as_percent_of_the_mean_size": 7.5, "mean_absolute_difference_in_changes_between_members_as_percent_of_their_mean_size": 9.0}, "B2GP-PLYP-D3(BJ) against ωB97M-V": {"on_each_member's_sign": {"agree": 5, "disagree": 0}, "on_each_pair's_order": {"agree": 10, "disagree": 0}, "mean_difference": 0.518, "mean_absolute_difference_as_percent_of_the_mean_size": 6.2, "mean_absolute_difference_in_changes_between_members_as_percent_of_their_mean_size": 6.9}, "CCSD(T) against ωB97M-V": {"on_each_member's_sign": {"agree": 5, "disagree": 0}, "on_each_pair's_order": {"agree": 10, "disagree": 0}, "mean_difference": 0.288, "mean_absolute_difference_as_percent_of_the_mean_size": 3.4, "mean_absolute_difference_in_changes_between_members_as_percent_of_their_mean_size": 5.2}}}, {"quantity": "the threshold at 0 K of dissociative attachment, with the electron on what remains, in eV", "methods_and_checks": ["A threshold is the least energy that an electron has to bring for the parts at rest, with no barrier or resonance calculated, and a negative one means that the step gives out energy. Single points in PySCF, in a triple-zeta basis with diffuse functions (quadruple zeta for CCSD(T)), on ωB97X-D3(BJ) structures, with a shared spin–orbit shift and, unless the value is vertical, zero-point energy. A member may never have been made. Each ion has the lowest form that any start reached. Other isomers weren't searched for, and may lie lower. Thresholds of attachment aren't checked against measurements."], "members": [{"member": "e⁻ + Mo(allyl)(CO) → Mo(allyl)⁻ + CO", "note": "The quartet of Mo(allyl)(CO) lies too close to its doublet to be sure of its spin. In the reference determinant of B2GP-PLYP-D3(BJ), Mo(allyl)(CO) is a mixture of spins (⟨S²⟩ is 0.90, against 0.75 for a pure doublet), which makes B2GP-PLYP-D3(BJ) less sure. Its own record has more doubts.", "ωB97M-V": 0.88, "PBE0-D3(BJ)": 1.06, "r²SCAN-D4": 1.18, "B2GP-PLYP-D3(BJ)": 1.22, "CCSD(T)": 0.9}, {"member": "e⁻ + Ru(allyl)(CO) → Ru(allyl)⁻ + CO", "note": "The triplet of Ru(allyl)⁻ lies too close to its singlet to be sure of its spin. In ωB97M-V, Ru(allyl)⁻ is a mixture of spins (⟨S²⟩ is 0.88, against 0.00 for a pure singlet), and no energy is corrected for that. Its own record has more doubts.", "ωB97M-V": 1.69, "PBE0-D3(BJ)": 1.95, "r²SCAN-D4": 2.06, "B2GP-PLYP-D3(BJ)": 1.97, "CCSD(T)": 1.64}, {"member": "e⁻ + Co(allyl)(CO) → Co(allyl)⁻ + CO", "note": "The methods disagree on the spin of Co(allyl)⁻: the doublet is lower in B2GP-PLYP-D3(BJ), by up to 0.48 eV. The relaxed Co(allyl)⁻ is taken as the quartet in every method. In B2GP-PLYP-D3(BJ), Co(allyl)⁻ slid away from the electronic state that it started in.", "ωB97M-V": 1.04, "PBE0-D3(BJ)": 1.25, "r²SCAN-D4": 1.55, "B2GP-PLYP-D3(BJ)": 2.04, "CCSD(T)": 1.23}, {"member": "e⁻ + Rh(allyl)(CO) → Rh(allyl)⁻ + CO", "ωB97M-V": 1.71, "PBE0-D3(BJ)": 1.84, "r²SCAN-D4": 1.98, "B2GP-PLYP-D3(BJ)": 1.89, "CCSD(T)": 1.61}, {"member": "e⁻ + Ir(allyl)(CO) → Ir(allyl)⁻ + CO", "ωB97M-V": 1.8, "PBE0-D3(BJ)": 2.02, "r²SCAN-D4": 2.09, "B2GP-PLYP-D3(BJ)": 1.98, "CCSD(T)": 1.65}], "agreement": {"margin": 0.05, "all methods": {"on_each_member's_sign": {"agree": 5, "disagree": 0}, "on_each_pair's_order": {"agree": 4, "disagree": 3, "too_close_to_tell": 3}}, "PBE0-D3(BJ) against ωB97M-V": {"on_each_member's_sign": {"agree": 5, "disagree": 0}, "on_each_pair's_order": {"agree": 9, "disagree": 0, "too_close_to_tell": 1}, "mean_difference": 0.2, "mean_absolute_difference_as_percent_of_the_mean_size": 14.0, "mean_absolute_difference_in_changes_between_members_as_percent_of_their_mean_size": 12.0}, "r²SCAN-D4 against ωB97M-V": {"on_each_member's_sign": {"agree": 5, "disagree": 0}, "on_each_pair's_order": {"agree": 8, "disagree": 0, "too_close_to_tell": 2}, "mean_difference": 0.348, "mean_absolute_difference_as_percent_of_the_mean_size": 24.4, "mean_absolute_difference_in_changes_between_members_as_percent_of_their_mean_size": 22.3}, "B2GP-PLYP-D3(BJ) against ωB97M-V": {"on_each_member's_sign": {"agree": 5, "disagree": 0}, "on_each_pair's_order": {"agree": 5, "disagree": 3, "too_close_to_tell": 2}, "mean_difference": 0.396, "mean_absolute_difference_as_percent_of_the_mean_size": 27.8, "mean_absolute_difference_in_changes_between_members_as_percent_of_their_mean_size": 71.7}, "CCSD(T) against ωB97M-V": {"on_each_member's_sign": {"agree": 5, "disagree": 0}, "on_each_pair's_order": {"agree": 7, "disagree": 0, "too_close_to_tell": 3}, "mean_difference": -0.018, "mean_absolute_difference_as_percent_of_the_mean_size": 7.2, "mean_absolute_difference_in_changes_between_members_as_percent_of_their_mean_size": 31.9}}}]}